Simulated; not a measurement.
{"formula": "PdAg6Au5", "space_group": "C2/m", "property": "plasma frequency and Fermi velocity", "method": {"name": "r²SCAN", "program": "The DFT code and BoltzTraP2 26.3.1", "known_error": "In our tests on 28 metals, its plasma frequencies missed the measured ones by 13% in the median and were mostly too high, most of all in the magnets Fe and FeSn, at 1.7 and 2.6 times the measured."}, "notes": ["BoltzTraP2 interpolated the bands from 16790 irreducible k-points. The sums over the Fermi surface are at 300 K, without spin–orbit coupling. The plasma frequency is Drude's, unscreened. All electrons are taken to have one mean free path λ, which isn't calculated. Correlations that make electrons heavier are left out."], "caution": "The crystal's structure or ground state is in some doubt; see the notes after the results.", "values": {"plasma_frequency_eV": 7.45, "rms_fermi_velocity_1e5_m_per_s": 11.7, "resistivity_times_mean_free_path_1e-16_ohm_m2": 10.7, "lowest_plasma_frequency_eV": 7.11, "highest_plasma_frequency_eV": 7.98, "resistivity_times_mean_free_path_along_best_axis_1e-16_ohm_m2": 9.46, "resistivity_times_mean_free_path_along_worst_axis_1e-16_ohm_m2": 11.8}, "structure": {"cell": {"a": 9.651, "b": 8.729, "c": 4.967, "beta": 100.8}, "sites": [["Pd", "2a", 0, 0, 0], ["Ag", "4i", 0.2489, 0, 0.7523], ["Ag", "8j", 0.2487, 0.1657, 0.2493], ["Au", "2d", 0, 0.5, 0.5], ["Au", "4g", 0, 0.3306, 0], ["Au", "4h", 0, 0.1644, 0.5]], "relaxed_in": "r²SCAN", "starting_structure": "a calculated one from the Alexandria database"}, "ground_state": {"method": "r²SCAN", "program": "dft", "energy_above_hull_meV_per_atom": 17, "magnetic_order": "none"}, "notes_on_the_results": {"notes": ["The plasma frequency is 7.98 eV at 5° from the normal to the ab plane, 7.22 along b and 7.11 at 5° from a, with a root mean square of 7.45. On their own k-mesh, these sums have 0.26 states per eV and atom at the Fermi level.", "The resistivity times λ is 9.46 × 10⁻¹⁶ Ω m² at 2° from the normal to the ab plane, 11.1 along b and 11.8 at 2° from a, with a harmonic mean of 10.7.", "The remaining notes are on the crystal's structure and ground state.", "The crystal lies 17 meV per atom above another structure of this formula, one from Alexandria in space group Immm."]}, "run_times": {"this_property": ["r²SCAN single point with band energies, 42 runs (12 atoms, 252 k-points): from 9 s (bands at 115 k-points) to 1.7 min (bands at 763 k-points) on 16 vCPUs, summing to 30 min.", "BoltzTraP2, band interpolation and Boltzmann transport, 4 runs (12 atoms, 6 bands): from 11 s (306 irreducible k-points) to 30 s (2,211 irreducible k-points) on 4 vCPUs (Intel Xeon), summing to 67 s.", "BoltzTraP2, band interpolation and Boltzmann transport, 2 runs (12 atoms, 6 bands): 3.4 min (6,106 irreducible k-points) and 16 min (16,790 irreducible k-points) on 32 vCPUs (AMD EPYC).", "Together these used 18 vCPU-hours."]}}